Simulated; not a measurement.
{"formula": "Y2CuAl3", "space_group": "Cm", "property": "orbital make-up of the electronic states", "method": {"name": "r²SCAN, with Löwdin's projections of the states", "program": "our DFT code", "known_error": "In our tests on 61 crystals, our DFT code and VASP agreed within 0.05 eV on a centre and 1 point on a share nine times in ten, but another choice of orbitals often changes a share by 10 to 60% of itself, and typically moves a centre by 0.1 eV, or by 0.3 for an early metal's d and 0.7 for a metal's p."}, "notes": ["Our DFT code projects the states on free atoms' orbitals, made orthogonal by Löwdin's method, and our own script averages over energy, so counts and shares are approximate.", "A shell's centre is the mean energy of the middle 80% of its filled states, over all its element's atoms, and its marks are the means around their 10% and 90% points. Its count includes its share of the bonds, so a formally empty shell has one too.", "Energies are from the Fermi level, and states are counted down to −12 eV, or −17 for Y 4d and Al 3p. A shell may have gaps between its marks, so its centre is a mean and needn't be a level. Weight in a distant band can pull a mark far out, and the centre too.", "Densities of states are of both spins, and are converged to about 5%, except beside narrow peaks and in dips. Those at the Fermi level are averaged over about 0.1 eV, so beside a steep edge they take in its tail.", "The rest of the states lies in shells that aren't named, such as most elements' outer s, or in no orbital, as between the atoms. Most metals' empty p shells aren't projected on, so their neighbours' counts and shares take in part of that weight.", "The d shell of Y is wide enough to take in part of the neighbours' states, so its weight in the filled states and at the Fermi level can be too high."], "caution": "The crystal's structure or ground state is in some doubt; see the notes after the results.", "structure": {"cell": {"a": 10.401, "b": 4.444, "c": 7.177, "beta": 132.79}, "sites": [["Y", "2a", 0, 0, 0], ["Y", "2a", 0.0795, 0, 0.5789], ["Cu", "2a", 0.3687, 0, 0.5592], ["Al", "2a", 0.374, 0, 0.1804], ["Al", "2a", 0.6868, 0, 0.9732], ["Al", "2a", 0.7107, 0, 0.4053]], "relaxed_in": "r²SCAN", "starting_structure": "a calculated one from the Alexandria database"}, "values": {"filled_shells": {"Y 4d": {"electrons_per_atom": 2.2, "centre_eV": -2.0, "lower_mark_eV": -5.4, "upper_mark_eV": -0.3}, "Cu 3d": {"electrons_per_atom": 9.7, "centre_eV": -3.24, "lower_mark_eV": -3.7, "upper_mark_eV": -2.6}, "Al 3p": {"electrons_per_atom": 2.4, "centre_eV": -2.5, "lower_mark_eV": -5.9, "upper_mark_eV": -0.6}}, "states_at_the_fermi_level_per_eV_per_atom": 0.48, "mean_states_per_eV_per_atom_in_ranges_from_the_fermi_level": {"−1.5 to 0 eV": 0.59, "−0.3 to 0 eV": 0.5, "0 to 0.3 eV": 0.45, "0 to 1.5 eV": 0.48}, "shares_at_the_fermi_level_percent": {"Y 4d": 59, "Al 3p": 28, "Cu 3d": 3, "the rest": 10}, "states_at_the_fermi_level_per_eV_per_atom_of_its_element": {"Y 4d": 0.86, "Cu 3d": 0.096, "Al 3p": 0.27}}, "ground_state": {"method": "r²SCAN", "program": "our DFT code", "energy_above_hull_meV_per_atom": 32, "magnetic_order": "ferromagnetic"}, "notes_on_the_results": {"notes": ["Within 1.5 eV of the Fermi level the density of states, per eV and atom and averaged over about 0.1 eV, is highest (0.74) at −1.40 eV. Within 1.5 eV of the Fermi level it is lowest (0.43) at +0.15 eV.", "The remaining notes are on the crystal's structure and ground state.", "Learned potentials relaxed some other structures of this formula and put them higher, and DFT didn't calculate them, so one may still be lower.", "DFT often gives a metal weak moments that the real one lacks, so this one's may not be real."]}, "run_times": {"this_property": ["Our DFT code, r²SCAN single point with density of states (6 atoms, 9×9×9 k-mesh, 17×17×17 k-mesh for the density of states, spin-polarised): 2.3 min on 16 vCPUs (AMD EPYC)."]}}